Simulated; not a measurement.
{"formula": "YAgGa", "space_group": "C2/m", "property": "plasma frequency and Fermi velocity", "method": {"name": "r²SCAN", "program": "The DFT code and BoltzTraP2 26.3.1", "known_error": "In our tests on 28 metals, its plasma frequencies missed the measured ones by 13% in the median and were mostly too high, most of all in the magnets Fe and FeSn, at 1.7 and 2.6 times the measured."}, "notes": ["BoltzTraP2 interpolated the bands from 440 irreducible k-points. The sums over the Fermi surface are at 300 K, without spin–orbit coupling. The plasma frequency is Drude's, unscreened. All electrons are taken to have one mean free path λ, which isn't calculated. Correlations that make electrons heavier are left out."], "caution": "The crystal's structure or ground state is in some doubt; see the notes after the results.", "structure": {"cell": {"a": 10.501, "b": 4.504, "c": 7.184, "beta": 132.12}, "sites": [["Y", "4i", 0.0345, 0, 0.2905], ["Ag", "4i", 0.3269, 0, 0.2783], ["Ga", "4i", 0.3421, 0, 0.8835]], "relaxed_in": "r²SCAN", "starting_structure": "a calculated one from the Materials Project"}, "values": {"plasma_frequency_eV": 3.98, "rms_fermi_velocity_1e5_m_per_s": 5.46, "resistivity_times_mean_free_path_1e-16_ohm_m2": 18.7, "lowest_plasma_frequency_eV": 3.27, "highest_plasma_frequency_eV": 4.4, "resistivity_times_mean_free_path_along_best_axis_1e-16_ohm_m2": 16.1, "resistivity_times_mean_free_path_along_worst_axis_1e-16_ohm_m2": 26.4}, "ground_state": {"method": "r²SCAN", "program": "dft", "energy_above_hull_meV_per_atom": 29, "magnetic_order": "none"}, "notes_on_the_results": {"notes": ["The plasma frequency is 4.40 eV along b, 4.16 at 4° from a and 3.27 at 4° from the normal to the ab plane, with a root mean square of 3.98. On their own k-mesh, these sums have 0.43 states per eV and atom at the Fermi level.", "The resistivity times λ is 16.1 × 10⁻¹⁶ Ω m² along b, 16.5 at 17° from a and 26.4 at 17° from the normal to the ab plane, with a harmonic mean of 18.7.", "The remaining notes are on the crystal's structure and ground state.", "The crystal lies 29 meV per atom above another structure of this formula, one built by analogy with a form of CeAgGa, in space group Imm2."]}, "run_times": {"this_property": ["r²SCAN single point with band energies (6 atoms, 360 k-points, bands at 163 k-points): 25 s on 4 vCPUs (Intel Xeon).", "r²SCAN single point with band energies, 2 runs (6 atoms, 360 k-points): 5 s (bands at 440 k-points) and 9 s (bands at 320 k-points) on 16 vCPUs.", "BoltzTraP2, band interpolation and Boltzmann transport, 2 runs (6 atoms, 4 bands): 7 s (163 irreducible k-points) and 7 s (440 irreducible k-points) on 4 vCPUs (Intel Xeon).", "Together these used 6.3 vCPU-minutes."]}}